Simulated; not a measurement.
{"what": "Modifying a surface, as before an etch: OH replaced by Cl, on hydroxylated rutile SnO₂(110), with 4.7 terminal OH and 4.7 bridging OH per nm²", "coverage": "1 exchange in the cell, which is 0.8 per nm², or 1/6 for each (1×1) cell of the unreconstructed face", "series": "The coverage changes, through 1, 3, 6, 9 and 12 in the cell.", "method": "Plane-wave PAW DFT in our DFT code, with a smooth cutoff centred on 570 eV, a Γ-centred 2×2 mesh, a dipole correction, and Gaussian smearing of 0.02 eV, extrapolated to zero. Slabs and gases were relaxed in r²SCAN+rVV10. RPBE, rev-vdW-DF2 and HSE06 are single points on the r²SCAN+rVV10 structures and lattice, and of those only rev-vdW-DF2 has dispersion. The cell keeps the untreated lattice, so a modified layer can be strained. Energies have no zero-point, thermal or spin–orbit terms, and none is a barrier. Each slab's energy had a search for lower electronic states, spin-polarised ones included (a lighter one in HSE06). Each gas is the lowest of a few shapes, in each functional's own lowest spin, which needn't be the measured ground state.", "starting_surface": "Sn₄₈H₂₄O₁₀₈, over 128.8 Å². The slab was cut from the bulk crystal, with 4 trilayers, of which the lowest 2 are held. Water was split on it, at places that were sought with the learned potential PET-MAD and ranked in r²SCAN+rVV10. Its back has the same ending, which is held too. Binding on this face changes with the number of layers. On the bare slab, split water is bound about 0.1 eV (6%) more weakly than with five or six.", "search": "Basin hopping with short anneals, on the learned potentials PET-MAD-XS and PET-MAD-S (1.6), which have no spin, tried 4,602 structures, with the added atoms on the surface, in its bonds and beneath it. The lowest structures with other added elements were also tried here, first on a learned potential. The surface's own atoms could move, but none was added or lost beyond the exchange, which fixes only the net composition. A structure didn't count if a molecule had come off (but for a hydride that hydrogen bonds hold), if two like added atoms had bonded, if one lay among the held atoms, or if it stood over 6 Å above the starting top. DFT calculated 15 of them and relaxed 12, with PET-MAD-S choosing the optimiser's steps. The lowest in this cell needn't be the real surface's form, nor one that it can reach.", "known_errors": "This surface's values haven't been checked against measurements. On elemental metals, r²SCAN+rVV10 overbound 14 measured adatoms by a mean 12% of their bonds (0.41 eV), and RPBE erred by 5%. Against nine measured enthalpies of reactions among main-group gases, the bare electronic energies were off by a mean 2% (0.16 eV) in r²SCAN+rVV10, 8% in RPBE, 5% in rev-vdW-DF2 and 2% in HSE06. Against four of tungsten's fluorides, which also lack spin–orbit coupling, r²SCAN+rVV10 overbound by a mean 7% (0.9 eV). Removal energies haven't been checked against measurements, and aren't etch rates. They can jump by several eV between coverages, with how well the hole heals. Of about 1,600 whose remaining atoms another calculation also reached, a fifth were over 10% lower with the rest in its lowest known form. RPBE's removal energies can be far below the others'. In one test each on Si, TiN and HfO₂, relaxing the slabs in RPBE at its own volume raised them by 1, 5 and 19% (up to 0.65 eV), which closed under a fifth of that difference. A second search, twice as hard and from another seed, ended over 0.05 eV a cell above or below the first in 3 of 78 plain overlayers, and in 33 of 76 rebuilt layers. Those 33 differed by a median 3% of the mean reaction energy (0.04 eV), and four by over 10%. On the same structures and one k-point, VASP differed from our DFT code by a mean 0.7% in both 173 reaction energies (0.01 eV) and 100 removal energies (0.03 eV).", "lowest_structure_in_r²SCAN+rVV10": "The added atoms lie on the surface, and break none of its back bonds.", "reaction_energies_eV (negative is downhill)": [{"reaction": "OH(surface) + HCl(g) → Cl(surface) + H₂O(g)", "mean_from_the_starting_surface": {"r²SCAN+rVV10": -0.38, "RPBE": -0.3, "rev-vdW-DF2": -0.35, "HSE06": -0.39}, "methods_on_its_sign": "they agree"}, {"reaction": "OH(surface) + 1/2 Cl₂(g) → Cl(surface) + 1/2 O₂(g) + 1/2 H₂(g)", "mean_from_the_starting_surface": {"r²SCAN+rVV10": 1.14, "RPBE": 1.16, "rev-vdW-DF2": 1.21, "HSE06": 1.25}, "methods_on_its_sign": "they agree"}], "the_modified_layer": {"about": "All in r²SCAN+rVV10, as means over each group. For the surface's own atoms, two numbers are the values before and after the modification. Bonds are judged by distance. A back bond joins two of the starting surface's atoms, other than H and terminal groups, and counts as broken once it's 25% longer or another atom has gone into it. ICOHP (more negative for a stronger covalent bond, and not a bond energy) and the bond order ICOBI come from our DFT code's own, still provisional projection, and compare only between bonds of the same elements. Bader's charges are left out where their basins are in doubt. Löwdin's depend on the projection, and show only trends.", "added_atoms": [{"atoms": "1 Cl, bonded to 1 Sn", "height_over_those_Å": 2.41, "Bader_charge_e": -0.62, "Löwdin_charge_e": -0.36, "Cl–Sn": {"length_Å": 2.429, "ICOHP_eV": -4.66, "ICOBI": 0.61}}], "lowest_and_highest_added_atom_over_the_starting_top_Å": [0.03, 0.03], "mean_distance_to_the_nearest_like_added_atom_Å": {"Cl": 11.71}, "the_surface's_atoms": [{"atoms": "1 Sn, bonded to 1 Cl of the added atoms", "rise_Å": 0.02, "Bader_charge_e": [2.6, 2.54], "change_of_Löwdin_charge_e": -0.1, "back_bonds_an_atom": {"before": 5.0, "kept": 5.0}, "kept_back_bonds": {"to": "O", "length_Å": [2.078, 2.071], "ICOHP_eV": [-4.54, -4.57], "ICOBI": [0.476, 0.485]}}], "broken_back_bonds_in_the_cell": 0}, "levels_eV": {"about": "The edges are the highest filled and lowest empty levels on the mesh, from the vacuum over the top face. The whole slab's are often states of its untreated back, so the upper half's take only levels with a third or more of their weight above about the starting slab's middle, and can jump by 1 eV or more as a level crosses that share. They are a thin slab's, which may be surface states, and aren't the bulk's ionisation energy or electron affinity.", "edges": {"r²SCAN+rVV10": {"before": {"whole_slab": [-7.49, -5.21], "upper_half": [-7.49, -5.21]}, "after": {"whole_slab": [-7.6, -5.4], "upper_half": [-7.6, -5.4]}}, "HSE06": {"before": {"whole_slab": [-8.39, -5.0], "upper_half": [-8.39, -5.0]}, "after": {"whole_slab": [-8.43, -5.19], "upper_half": [-8.43, -5.19]}}}, "rise_of_the_vacuum_level_over_the_held_atoms'_potential": {"r²SCAN+rVV10": 0.19, "RPBE": 0.19, "rev-vdW-DF2": 0.18, "HSE06": 0.18}}, "other_structures": {"others_that_r²SCAN+rVV10_relaxed_to_within_0.01_to_0.2_eV_a_cell": 4}, "structure": {"about": "Relaxed in r²SCAN+rVV10, in Cartesian Å, and without its 126 deepest atoms.", "cell": [[11.709, 0.0, 0.0], [4.018, 10.997, 0.0], [0.0, 0.0, 34.0]], "added": ["Cl 9.63 3.10 16.93"], "others": ["H 11.72 4.49 16.95", "H 5.13 8.11 16.91", "H 7.76 9.94 16.91", "H 2.45 6.28 16.87", "H 6.13 0.74 16.82", "O 5.65 8.79 16.45", "O 12.19 5.17 16.45", "O 6.72 1.41 16.45", "O 3.00 6.96 16.45", "O 8.27 10.63 16.45", "H 8.33 4.84 16.38", "H 4.61 10.17 16.21", "H 11.10 6.50 16.21", "H 3.22 1.00 16.21", "H 13.71 8.32 16.20", "H 5.83 2.79 16.20", "O 7.87 5.50 15.81", "O 10.55 7.24 15.79", "O 5.31 3.56 15.79", "O 2.69 1.74 15.79", "O 13.18 9.07 15.79", "O 4.09 10.91 15.79", "O 5.35 6.30 14.65", "O 7.98 8.13 14.65", "O 10.60 9.96 14.64", "O 2.74 4.46 14.64", "O 9.19 0.79 14.64", "O 11.84 2.63 14.64", "Sn 7.12 0.98 14.53", "Sn 9.76 2.79 14.53", "Sn 12.37 4.64 14.51", "Sn 5.90 8.30 14.51", "Sn 3.28 6.48 14.51", "Sn 8.52 10.14 14.50", "Sn 6.52 4.62 14.45", "Sn 14.39 10.12 14.44", "Sn 9.15 6.46 14.44", "Sn 11.77 8.29 14.43", "Sn 3.91 2.79 14.43", "Sn 1.29 0.95 14.43", "O 7.71 2.97 14.35", "O 10.29 4.77 14.32", "O 3.84 8.45 14.26", "O 6.46 10.28 14.26", "O 12.93 6.62 14.24", "O 5.05 1.11 14.22", "O 7.77 5.63 13.17", "O 10.39 7.46 13.16", "O 11.61 0.15 13.16", "O 5.16 3.80 13.16", "O 13.01 9.31 13.15", "O 2.52 1.98 13.15"]}, "run_times": ["r²SCAN+rVV10 relaxation of the starting surface in our DFT code, with other functionals' single points (180 atoms): 3,320 s on 16 vCPUs (Intel Xeon).", "r²SCAN+rVV10 relaxations of a gas in our DFT code, with other functionals' single points, 5 runs (2 to 3 atoms): 29 to 800 s each on 8 vCPUs (AMD EPYC).", "r²SCAN+rVV10 relaxations with the treatment undone, in our DFT code (180 atoms): 769 s on 16 vCPUs (Intel Xeon).", "HSE06 single points in our DFT code, from r²SCAN+rVV10's states, 2 runs (179 to 180 atoms): 2,795 to 3,544 s each on 32 vCPUs (AMD EPYC 9755).", "basin hopping on the learned potentials PET-MAD-XS and PET-MAD-S (1.6), 2 runs (179 atoms): 2,215 to 3,296 s each on 16 vCPUs (AMD EPYC, Intel Xeon).", "r²SCAN+rVV10 relaxations of a coverage's candidates in our DFT code, with other functionals' single points (179 atoms): 4,069 s on 16 vCPUs (Intel Xeon).", "relaxations with a learned potential, and not DFT (179 atoms): 1 s on one shared H100.", "a look for atoms to remove, on the learned potential PET-MAD-S (1.6): 3 s on 16 vCPUs (Intel Xeon)."]}